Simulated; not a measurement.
{"material": "amorphous SiO₂/largely crystalline HfO₂ with an oxide layer of 75% W and 25% Pb", "family": "dipole layers between amorphous silica and largely crystalline hafnia", "design": {"dopant": "Pb", "codopant": "W", "share": 75}, "added_cations_1e14_per_cm2": {"Pb": 1.81, "W": 5.44}, "method": "Learned potentials made this structure. NEP89 quenched the two films, and PET-MAD relaxed them, and then, with every mass set to 25 u, melted the middle of the stack at 5000 K, held it at 3200 K for 4.5 ps, cooled it to 1400 K in 9 ps and then to 100 K, and relaxed it. r²SCAN at 500 eV (PAW, Γ point, dipole correction) then relaxed it for up to 12 steps, towards 0.12 eV/Å. Atoms tagged 0 stayed where the potentials put them, and those tagged 2 moved as one body. The undoped stacks' and crystalline oxides' values were calculated beforehand in the DFT code, with the same PAW files. A threshold shift is the vacuum step of a blank, which is the same stack with a layer of HfO₂, less this stack's.", "check_against_measurements": "This method missed its check: for six elements, differences between mean shifts were 0.32 V off, where 0.25 was allowed and predicting no change gives 0.44. That supports a large change's direction, and not its size. The other quantities are unchecked. No measured shift was compared for Pb. No measured shift was compared for W.", "limits": "There is no silicon channel, gate metal or fixed charge, and the layer was put at the interface by hand. The potentials have no explicit long-range electrostatics. PET-MAD's energies favour large dipoles more than r²SCAN's do, so it probably exaggerates differences between layers. The slab's free faces can set its gap. The melt's height is fixed by an assumed volume for each oxide, which the added thickness mostly repeats.", "note": "This is one small glass. Its step scatters from glass to glass by 0.6 to 1.2 V, depending on the layer, so only the mean of many is a prediction. A state's shares are as the DFT code divides it among the atoms, and another division would give other shares.", "zero_of_the_shifts": "The blank only adds HfO₂ to HfO₂, which should shift nothing, yet its vacuum step lies 0.26 ± 0.05 V from that of the stack with no layer, for an unknown cause. So the zero of these shifts is unsure by about that much, and those from the blank were mostly more negative than the measured ones.", "threshold_shift_of_all_cells_V": {"mean": -0.523, "standard_error": 0.065, "cells": 128, "mean_from_the_stack_with_no_layer": -0.258}, "r2SCAN": {"vacuum_step_hafnia_less_silica_eV": -0.915, "slab_gap_eV": 3.217, "highest_filled_state_shares": {"Si": 0.0, "O": 0.95, "Hf": 0.05, "W": 0.0, "Pb": 0.0}, "lowest_empty_state_shares": {"Si": 0.02, "O": 0.37, "Hf": 0.0, "W": 0.6, "Pb": 0.01}, "threshold_shift_V": -0.864, "largest_force_left_eV_per_angstrom": 0.146, "dopants": {"Pb": {"effective_coordination_number": 4.42, "oxygen_bond_angstrom": 2.444, "share_of_its_oxygens_on_Si": 0.0, "share_of_its_oxygens_on_Hf": 0.45}, "W": {"effective_coordination_number": 4.39, "oxygen_bond_angstrom": 1.831, "share_of_its_oxygens_on_Si": 0.08, "share_of_its_oxygens_on_Hf": 0.38}}, "Si_O_Si_bridges": 47, "oxygens_on_one_Si": 2, "O_O_bonds": 0}, "structure_from_the_learned_potentials": {"cell_angstrom": [10.5, 10.5, 31.0], "elements": "Si O O Si O O O O O O O O O O Si O O O O Si O Si O Si O O O Si O O Si O Si Si O O O O O Si O O Si Si Si Si Si O O O O O O Si Si O O O Si Si Si Si O O O O O O Si Si O O O O O Hf O O Hf Hf O O O Hf Hf O Hf O Hf O O Hf O O O O O O O O O O Hf Hf O Hf O Hf Hf Hf O O Hf O O O O O O O O Hf O O O O O O Hf O O Hf O Hf Hf O Hf O Hf Hf Hf O O O O O O O W O O W W O W O O O O W O O O O W O O O O Pb O Pb", "tags": "0110000011001011011111110101001001100110111010111110011011000011000001101222211212122212221112222212212111211111211122111211212112221111222121221111111111111111111111111111", "positions_angstrom": [[5.218, 5.362, 8.226], [1.486, 6.071, 11.831], [8.024, 3.842, 9.54], [4.324, 3.213, 6.338], [1.137, 1.319, 6.153], [6.629, 0.207, 6.356], [0.399, 10.289, 8.308], [4.559, 6.758, 7.667], [2.398, 4.323, 10.114], [5.159, 7.893, 15.801], [2.836, 3.386, 5.696], [2.194, 7.564, 6.883], [0.869, 8.095, 10.142], [7.838, 1.337, 8.473], [1.473, 3.108, 9.567], [9.772, 5.904, 10.26], [4.456, 1.588, 6.466], [9.036, 9.098, 10.066], [4.897, 7.251, 11.867], [9.15, 1.176, 12.306], [5.376, 5.491, 9.814], [4.428, 9.823, 9.622], [3.64, 0.19, 10.716], [6.346, 2.143, 12.343], [0.028, 6.51, 5.735], [9.405, 10.104, 12.452], [10.154, 7.907, 7.888], [0.274, 6.882, 11.083], [5.563, 3.87, 5.461], [4.366, 4.037, 7.76], [1.492, 2.016, 12.286], [4.326, 9.26, 6.515], [7.028, 4.199, 6.163], [9.393, 4.684, 9.282], [9.758, 7.572, 12.153], [3.38, 8.829, 8.879], [7.637, 2.713, 6.372], [5.672, 9.121, 10.359], [4.945, 1.484, 12.695], [1.472, 2.885, 6.432], [4.027, 4.959, 12.02], [7.285, 8.595, 12.209], [5.692, 8.635, 11.897], [0.607, 7.782, 6.565], [2.47, 4.767, 11.67], [0.201, 0.11, 6.686], [8.817, 8.823, 11.694], [6.793, 5.667, 12.012], [10.491, 1.886, 12.878], [7.714, 1.524, 12.987], [4.682, 9.52, 12.826], [1.792, 2.91, 8.024], [9.182, 0.542, 6.375], [5.281, 5.777, 11.394], [7.85, 2.234, 9.819], [9.522, 5.233, 7.784], [6.49, 2.149, 10.716], [1.578, 1.906, 10.653], [10.381, 8.952, 9.12], [7.81, 1.194, 6.871], [5.103, 0.162, 6.908], [3.623, 8.076, 7.454], [10.446, 3.531, 9.596], [9.012, 1.599, 10.748], [5.194, 0.178, 8.515], [0.514, 9.245, 5.851], [6.644, 5.122, 7.458], [0.252, 3.848, 5.959], [9.777, 5.136, 6.197], [3.894, 0.348, 12.311], [1.932, 3.566, 12.64], [8.309, 4.967, 5.476], [1.505, 6.096, 16.64], [5.437, 8.524, 23.714], [5.438, 5.806, 23.53], [1.94, 7.06, 25.111], [1.939, 5.806, 23.53], [3.766, 4.666, 21.909], [8.909, 6.105, 21.397], [5.435, 1.804, 25.103], [7.155, 9.923, 21.846], [3.685, 0.511, 25.468], [3.739, 9.941, 21.838], [7.186, 9.642, 24.0], [0.187, 4.397, 24.017], [1.934, 3.28, 23.721], [3.772, 8.788, 20.108], [7.183, 2.952, 25.537], [8.934, 1.805, 25.105], [8.936, 3.283, 23.724], [0.312, 1.507, 17.733], [3.789, 3.422, 20.197], [2.115, 4.752, 20.088], [7.186, 8.206, 25.533], [1.93, 0.556, 23.516], [8.941, 5.811, 23.536], [8.933, 0.558, 23.516], [1.939, 8.527, 23.713], [3.239, 3.827, 18.066], [0.184, 2.951, 25.539], [5.435, 0.554, 23.515], [6.431, 6.011, 17.39], [3.686, 4.394, 24.01], [1.918, 0.775, 21.349], [0.183, 4.683, 21.84], [5.425, 6.055, 21.399], [3.688, 8.208, 25.532], [1.863, 6.12, 21.506], [7.227, 3.443, 20.15], [0.104, 3.453, 20.131], [7.159, 7.21, 21.66], [0.21, 7.259, 21.54], [5.437, 7.058, 25.112], [10.362, 9.11, 17.948], [5.462, 10.046, 19.89], [8.04, 0.545, 17.387], [7.183, 0.51, 25.472], [3.69, 5.763, 25.484], [3.829, 6.278, 17.983], [1.556, 7.033, 19.314], [0.256, 1.952, 21.59], [3.688, 9.643, 23.996], [1.931, 9.734, 19.963], [8.96, 2.259, 19.885], [7.188, 5.763, 25.49], [3.68, 1.941, 21.59], [8.938, 8.529, 23.722], [0.156, 9.934, 21.801], [8.956, 0.854, 21.408], [5.437, 3.279, 23.718], [0.195, 5.764, 25.493], [1.933, 1.804, 25.104], [7.187, 4.689, 21.855], [5.469, 0.864, 21.434], [7.209, 8.638, 20.157], [8.866, 7.474, 19.83], [0.188, 9.645, 23.998], [0.182, 0.51, 25.473], [8.94, 7.062, 25.118], [0.036, 8.712, 20.009], [7.186, 4.397, 24.015], [9.037, 4.453, 13.26], [3.684, 2.952, 25.533], [0.192, 8.208, 25.532], [6.127, 3.561, 13.042], [5.456, 7.461, 19.843], [3.141, 1.222, 17.337], [6.727, 8.66, 17.986], [1.952, 2.484, 17.494], [1.964, 2.197, 19.701], [7.178, 1.984, 21.63], [7.526, 4.725, 16.703], [9.733, 0.113, 17.151], [9.961, 10.452, 15.465], [7.387, 4.847, 13.596], [8.88, 9.991, 19.936], [1.65, 3.032, 15.835], [2.464, 0.86, 12.899], [5.467, 2.167, 19.712], [2.146, 5.649, 18.204], [5.46, 4.669, 19.956], [7.333, 3.529, 17.997], [3.543, 7.221, 21.412], [9.234, 5.1, 16.582], [5.299, 7.629, 17.478], [4.006, 8.845, 18.058], [0.762, 4.106, 18.206], [7.328, 6.112, 14.831], [7.142, 3.673, 15.265], [0.478, 4.855, 14.954], [8.924, 4.738, 19.94], [5.636, 0.62, 17.751]]}, "structure_after_r2SCAN": {"cell_angstrom": [10.5, 10.5, 31.0], "elements": "Si O O Si O O O O O O O O O O Si O O O O Si O Si O Si O O O Si O O Si O Si Si O O O O O Si O O Si Si Si Si Si O O O O O O Si Si O O O Si Si Si Si O O O O O O Si Si O O O O O Hf O O Hf Hf O O O Hf Hf O Hf O Hf O O Hf O O O O O O O O O O Hf Hf O Hf O Hf Hf Hf O O Hf O O O O O O O O Hf O O O O O O Hf O O Hf O Hf Hf O Hf O Hf Hf Hf O O O O O O O W O O W W O W O O O O W O O O O W O O O O Pb O Pb", "tags": "0110000011001011011111110101001001100110111010111110011011000011000001101222211212122212221112222212212111211111211122111211212112221111222121221111111111111111111111111111", "positions_angstrom": [[5.218, 5.362, 8.226], [1.589, 6.085, 11.748], [8.101, 3.83, 9.514], [4.324, 3.213, 6.338], [1.137, 1.319, 6.153], [6.629, 0.207, 6.356], [0.399, 10.289, 8.308], [4.559, 6.758, 7.667], [2.53, 4.311, 10.083], [6.446, 9.47, 15.655], [2.836, 3.386, 5.696], [2.194, 7.564, 6.883], [0.903, 8.118, 10.122], [7.838, 1.337, 8.473], [1.549, 3.121, 9.576], [9.793, 5.956, 10.232], [4.456, 1.588, 6.466], [9.051, 9.083, 10.067], [5.063, 7.227, 12.009], [9.267, 1.14, 12.253], [5.384, 5.544, 9.813], [4.453, 9.805, 9.624], [3.777, 0.248, 10.729], [6.515, 2.193, 12.47], [0.028, 6.51, 5.735], [9.578, 10.076, 12.425], [10.154, 7.907, 7.888], [0.337, 6.884, 11.053], [5.563, 3.87, 5.461], [4.366, 4.037, 7.76], [1.584, 2.041, 12.276], [4.326, 9.26, 6.515], [7.028, 4.199, 6.163], [9.452, 4.698, 9.29], [9.85, 7.563, 12.158], [3.38, 8.829, 8.879], [7.637, 2.713, 6.372], [5.666, 9.022, 10.335], [5.051, 1.615, 12.735], [1.472, 2.885, 6.432], [4.114, 4.958, 12.036], [7.375, 8.642, 12.184], [5.782, 8.652, 11.902], [0.607, 7.782, 6.565], [2.563, 4.759, 11.636], [0.201, 0.11, 6.686], [8.91, 8.815, 11.698], [6.874, 5.506, 11.961], [10.569, 1.904, 12.793], [7.839, 1.392, 12.98], [4.819, 9.605, 12.805], [1.792, 2.91, 8.024], [9.182, 0.542, 6.375], [5.368, 5.771, 11.41], [7.9, 2.238, 9.829], [9.522, 5.233, 7.784], [6.606, 2.275, 10.832], [1.671, 1.908, 10.638], [10.381, 8.952, 9.12], [7.81, 1.194, 6.871], [5.103, 0.162, 6.908], [3.623, 8.076, 7.454], [10.541, 3.604, 9.67], [9.075, 1.547, 10.696], [5.194, 0.178, 8.515], [0.514, 9.245, 5.851], [6.644, 5.122, 7.458], [0.252, 3.848, 5.959], [9.777, 5.136, 6.197], [4.031, 0.449, 12.321], [2.019, 3.585, 12.61], [8.309, 4.967, 5.476], [2.604, 7.492, 16.469], [6.676, 10.111, 23.593], [6.677, 7.392, 23.408], [3.179, 8.646, 24.99], [3.178, 7.392, 23.408], [4.966, 6.244, 21.781], [10.141, 7.656, 21.278], [6.674, 3.391, 24.982], [8.406, 11.489, 21.714], [4.924, 2.098, 25.346], [4.998, 11.503, 21.701], [8.425, 11.228, 23.879], [1.426, 5.983, 23.896], [3.173, 4.866, 23.6], [5.044, 10.354, 19.961], [8.422, 4.538, 25.416], [10.173, 3.391, 24.984], [10.176, 4.869, 23.603], [1.618, 2.919, 17.643], [5.017, 4.969, 20.091], [3.335, 6.283, 19.93], [8.425, 9.792, 25.412], [3.169, 2.142, 23.395], [10.18, 7.397, 23.414], [10.172, 2.144, 23.395], [3.178, 10.113, 23.592], [4.46, 5.367, 17.934], [1.424, 4.537, 25.417], [6.674, 2.14, 23.394], [7.488, 7.399, 17.111], [4.926, 5.981, 23.888], [3.159, 2.316, 21.227], [1.419, 6.24, 21.705], [6.648, 7.619, 21.276], [4.927, 9.794, 25.411], [3.097, 7.653, 21.378], [8.45, 4.99, 20.057], [1.309, 4.998, 19.994], [8.384, 8.774, 21.528], [1.46, 8.814, 21.439], [6.677, 8.644, 24.991], [11.627, 10.52, 17.846], [6.738, 11.584, 19.746], [9.376, 1.974, 17.114], [8.422, 2.096, 25.351], [4.929, 7.349, 25.363], [4.96, 7.842, 17.772], [2.7, 8.514, 19.145], [1.499, 3.506, 21.435], [4.927, 11.229, 23.875], [3.181, 11.258, 19.847], [10.174, 3.794, 19.746], [8.427, 7.349, 25.369], [4.902, 3.505, 21.489], [10.177, 10.115, 23.601], [1.395, 11.5, 21.682], [10.187, 2.398, 21.275], [6.676, 4.865, 23.597], [1.434, 7.35, 25.372], [3.172, 3.391, 24.983], [8.422, 6.266, 21.739], [6.704, 2.405, 21.306], [8.45, 10.178, 20.021], [10.113, 9.012, 19.731], [1.428, 11.231, 23.877], [1.421, 2.096, 25.352], [10.179, 8.648, 24.997], [1.282, 10.24, 19.913], [8.426, 5.983, 23.894], [9.293, 4.626, 13.092], [4.924, 4.538, 25.412], [1.431, 9.794, 25.41], [6.539, 3.507, 13.406], [6.685, 8.984, 19.704], [4.487, 2.764, 17.223], [8.01, 10.078, 17.85], [3.234, 3.95, 17.42], [3.229, 3.713, 19.556], [8.409, 3.543, 21.52], [8.311, 5.932, 16.432], [11.08, 1.522, 17.004], [11.462, 11.814, 15.354], [7.705, 4.995, 13.588], [10.132, 11.535, 19.793], [2.878, 4.49, 15.759], [2.583, 0.911, 12.89], [6.675, 3.703, 19.627], [3.325, 7.153, 18.053], [6.679, 6.218, 19.857], [8.324, 4.95, 17.924], [4.752, 8.784, 21.244], [10.016, 6.243, 16.175], [6.535, 9.152, 17.322], [5.268, 10.365, 17.915], [1.953, 5.575, 18.067], [7.734, 6.578, 14.508], [7.735, 4.378, 15.477], [1.513, 6.167, 14.995], [10.144, 6.276, 19.818], [7.014, 2.304, 17.556]]}, "run_times": ["melt and quench of 2 cells with the learned potential PET-MAD, 64 runs (172 atoms): 2,232 to 5,396 s each on 4 vCPUs (AMD EPYC, Intel Xeon).", "r²SCAN relaxation, 128 runs (172 atoms): 120 to 1,000 s each on 16 vCPUs (AMD EPYC, Intel Xeon).", "HSE06 single point, 4 runs (172 atoms): 479 to 562 s each on 16 vCPUs (AMD EPYC)."]}